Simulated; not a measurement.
{"formula": "CaAl2SiO6", "space_group": "Cc", "property": "point defect", "of": {"defect": "Ti on Al's site", "site": ["Al", "4a", 0.2972, 0.402, 0.9695]}, "method": {"name": "HSE06 supercell at one k-point, with the atoms held where r²SCAN left them after a search in PBEsol, and corrected for its size", "program": "VASP 6.6.1, with our DFT code for the band gap and the permittivities, and pydefect 0.10.1 for the correction"}, "notes": ["VASP then ran HSE06 on four of the defect's structures and on the perfect cell, with the atoms held. Those are the states that were stable in r²SCAN or might become so, with any other spin that lay lowest in PBEsol but that neither of the two could hold, and the hybrid hasn't tested any other charge. The valence-band top is the perfect cell's highest level, moved by r²SCAN's step from its k-point to the true top, and the gap of 6.6 eV is HSE06's by our DFT code.", "Where Ti has a partly filled d or f shell, its levels are less sure, since its structures and spins come from semilocal functionals, and a hybrid too can misplace such a shell.", "Only the nearest neighbours are listed, so longer bonds may be left out.", "The remaining notes are on the crystal's structure and ground state.", "The gap in r²SCAN is typically 20 to 30% too narrow, by our tests."], "caution": "Some of these results are doubtful; see the notes after them.", "values": {"host_band_gap_eV": 6.64, "stable_charges": null, "transition_levels": [{"charges": "+1/0", "above_valence_band_eV": 4.77, "below_conduction_band_eV": 1.87}, {"charges": "0/-2", "above_valence_band_eV": null, "below_conduction_band_eV": null}]}, "structure": {"cell": {"a": 9.631, "b": 8.631, "c": 5.268, "beta": 105.91}, "sites": [["Ca", "4a", 0, 0.1866, 0], ["Al", "4a", 0.0081, 0.4107, 0.5208], ["Al", "4a", 0.2972, 0.402, 0.9695], ["Si", "4a", 0.2223, 0.0963, 0.5418], ["O", "4a", 0.1065, 0.4266, 0.8833], ["O", "4a", 0.1402, 0.2576, 0.4626], ["O", "4a", 0.1626, 0.0111, 0.7714], ["O", "4a", 0.3737, 0.4742, 0.7329], ["O", "4a", 0.3719, 0.2226, 0.0802], ["O", "4a", 0.3973, 0.0898, 0.634]], "relaxed_in": "r²SCAN", "starting_structure": "a calculated one from the Materials Project"}, "ground_state": {"method": "r²SCAN", "program": "our DFT code", "energy_above_hull_meV_per_atom": 56, "magnetic_order": "none"}, "notes_on_the_results": {"notes": ["Charges from +1 to −3 were calculated, in a supercell of 80 atoms whose images lie 9.6 Å apart. There, at one mean-value k-point, away from Γ, VASP relaxed 22 defect structures with PBEsol, and then, with r²SCAN, the best at each charge that the defect held. A relaxation stops, often at its first step in the second functional, once it is predicted to gain under 4 meV more in the first or 8 meV in the second, and that gain is counted. One that runs out of steps may have up to 50 meV left. The size correction (after Kumagai and Oba) uses a static permittivity of 8.5 to 9.5 by axis. Of two sites it is on the one that is lowest at a charge of +1, by 0.17 eV in PBEsol. Its other charges were started only there, and on another site its levels may differ.", "At a charge of −1 it was run only without spin, between two states that have spin. So a lower state there may have been missed, and the level that skips it isn't settled.", "As the Fermi level rises through the gap, the defect's charge seems to go from +1 to 0, then −2. (+1/0) lies 4.77 eV above the valence-band top and 1.87 eV below the conduction-band bottom. (0/−2) isn't settled, and came out 6.05 eV above the valence-band top and 0.59 eV below the conduction-band bottom. It takes more than one electron at once (negative U), and there the charge −1 lies 0.31 eV higher.", "Counting from the valence-band top, the study from r²SCAN's energies, in the same gap, has (+1/0) at 5.12 eV; (0/−2) at 6.02 eV.", "At a charge of +1, it has 4 O at 1.79 to 1.86 Å, where Al had 4 O at 1.73 to 1.78 Å. At a charge of 0, with one unpaired electron and 94% of the atoms' spin on one Ti, it has 4 O at 1.85 to 1.95 Å, where Al had 4 O at 1.73 to 1.78 Å. At a charge of −2, with one unpaired electron and 91% of the atoms' spin on one Ti, it has 4 O at 1.86 to 2.06 Å, where Al had 4 O at 1.73 to 1.78 Å, and lies 0.4 Å off the site.", "HSE06 often makes so wide a gap too narrow, by a few tenths of an eV or, in the widest, by over 2 eV, so levels may lie further from one edge or both than is given, and one just inside the true gap may be missed.", "The remaining notes are on the crystal's structure and ground state.", "Another structure of this formula, one from the Materials Project in space group C2, lies 36 meV per atom below the crystal."], "on_the_method": {"known_error": "Twenty donors' levels were 0.13 eV from measured ones on average, but the eight deeper than 0.1 eV were 0.3 off and the worst 1.2."}}, "run_times": {"this_property": ["Our DFT code, r²SCAN single point (20 atoms, 45 k-points): 17 s on 4 vCPUs (Intel Xeon).", "Our DFT code, HSE06 single point with band energies (20 atoms, 30 k-points, bands at 1 k-point): 30 s on 16 vCPUs (AMD EPYC).", "Our DFT code, r²SCAN single point with band energies (20 atoms, 90 k-points, bands at 4 k-points): 17 s on 4 vCPUs (Intel Xeon).", "Our DFT code, r²SCAN DFPT Γ-point phonons, permittivity and Born charges with their ground state (20 atoms, 45 k-points, further k-points of its own for the field's response): 30 s on 16 vCPUs (AMD EPYC).", "pydefect, finite-size charge corrections, 27 runs: 2 to 3 s each on 4 vCPUs, summing to 61 s.", "Its runs, timed or not, include those on the perfect crystal, and the semilocal search for the defect's structures."]}}